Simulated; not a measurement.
{"formula": "Ca4Cu2Ag5", "space_group": "P2/m", "property": "optical response and colour of a metal", "method": {"name": "r²SCAN", "program": "dft", "known_error": "In our tests on 21 metals, its reflectance near 633 nm missed the measured one by 4 percentage points in the median, but by 19 to 28 in copper, TiN and AuAl₂, and in an earlier test by 38 in VN."}, "notes": ["The spectrum is that of independent particles, without local fields or spin–orbit coupling. The free electrons' damping isn't calculated, but taken as 0.1 eV. The transitions between bands are smeared by 0.1 eV, and their lifetimes, which would smooth peaks and dips, are left out.", "A reflectance is a flat surface's at normal incidence, and the colour is that of its mirror reflection in daylight. They and ε are means over polarisations. The film is free-standing and has that mean ε, and the sunlight is AM1.5G. The sphere is far smaller than the wavelength, and a value for a range is a mean over photon energy.", "r²SCAN puts the filled d bands of Ag too high, so any transitions from them begin too low, in a true metal by some tenths of an eV.", "The lowest plasmon is taken as the first energy at which ε₁ rises through zero with an ε₂ under 2, or under 5 if that zero is sharp. The strongest peak of energy loss can lie far higher. Over 8 eV ε₁ often grazes zero, so the plasmon can be many eV wide, and another zero could have counted. Its energy hasn't been tested against measurement."], "values": {"unscreened_plasma_energy_of_free_electrons_eV": 4.5, "least_unscreened_plasma_energy_over_polarisations_eV": 4.15, "polarisation_of_plasmon_and_onset": "in the direction in which the crystal conducts best", "lowest_plasmon_eV": 9.62, "interband_onset_eV": null, "reflectance_percent": {"450 nm": 60, "550 nm": 67, "633 nm": 69, "650 nm": 69}, "permittivity_at_633_nm": {"ε1": -12, "ε2": 11}, "interband_ε2": {"0.5 eV": 100, "0.75 eV": 36, "1 eV": 20, "1.25 eV": 19, "1.5 eV": 19, "2 eV": 9.7, "3 eV": 4.3, "5 eV": 3.1}, "plasmonic_quality_−ε1/ε2_at_633_nm": 1.1, "colour_CIELAB": {"L*": 86, "a*": -1, "b*": 5, "C*": 6}, "sunlight_absorbed_by_an_opaque_piece_percent": 30, "daylight_through_a_10_nm_film_percent": 41, "width_of_hyperbolic_range_eV": 0.0, "absorption_of_a_small_sphere_in_water_um2_per_um3": {"400 to 700 nm": 32, "700 to 1350 nm": 6.5}, "mean_interband_ε2_from_800_to_2500_nm": 31}, "structure": {"cell": {"a": 7.098, "b": 4.193, "c": 8.365, "beta": 91.81}, "sites": [["Ca", "2m", 0.257, 0, 0.6011], ["Ca", "2m", 0.2812, 0, 0.1357], ["Cu", "2n", 0.4192, 0.5, 0.3744], ["Ag", "1b", 0, 0.5, 0], ["Ag", "2n", 0.0533, 0.5, 0.337], ["Ag", "2n", 0.3618, 0.5, 0.8682]], "relaxed_in": "r²SCAN", "starting_structure": "a calculated one from the Alexandria database"}, "ground_state": {"method": "r²SCAN", "program": "dft", "energy_above_hull_meV_per_atom": 58, "magnetic_order": "none"}, "notes_on_the_results": {"notes": ["The free electrons' plasma energy is 4.50 eV (4.8 along b, 4.5 nearly perpendicular to the bc plane and 4.2 at 4° from c). The plasmon is given for light polarised in the direction in which the crystal conducts best. That polarisation's ε₁ first rises through zero at 4.45 eV, but with an ε₂ of 3.4 that is too damped to count as a plasmon. With such a loss a zero counts only if its width is under a fifth of its energy, and this one's width is 2.85 eV. The lowest zero that is sharp, or has little loss, is the plasmon at 9.62 eV.", "For light polarised in the direction in which the crystal conducts best, the ε₂ of the transitions between bands is already over 1 at 0.3 eV, the lowest energy that is looked at, so no onset is given. A clear window, in which it stays under 1 just above the plasmon, is looked for only where the plasmon lies under 5 eV.", "At 633 nm, by axis, ε is −17 + 11i along a, −15 + 10i perpendicular to the ab plane and −3.9 + 10i along b. Depending on the polarisation, the reflectance runs from 52 to 79%, a contrast of 26 points by the unrounded values.", "Between 0.5 and 5 eV, a small sphere of it in water absorbs with its most prominent peak at 3.96 eV, where its cross-section for each volume is 99 μm² per μm³ and ε is −2.3 + 2.8i for the polarisation that absorbs most. The sphere's plasmon needs ε₁ near −3.5 and a small ε₂.", "From 4.45 eV to 6.21 eV, ε₁ is negative for one polarisation and positive for another. But to count as hyperbolic it has to be larger in size than ε₂ in both, and no such range is 0.05 eV wide. Within that stretch it comes nearest at 4.72 eV, where ε is −0.79 + 2.9i at 13° from a and 0.64 + 3.6i along b."]}, "run_times": {"this_property": ["r²SCAN single point with independent-particle optics (11 atoms, 240 k-points, 120-point k-mesh for the optics, 180 bands, k·p interpolation between the k-points): 53 s on 16 vCPUs (AMD EPYC)."]}}